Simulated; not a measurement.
{"step": "SiBr2CH3* → CH3* + SiBr2*", "face": "W(110)", "about": "Part of a network of reactions for the thermal atomic layer deposition of W on itself. The slab was cut from the crystal at rev-vdW-DF2's lattice (a = 3.172 Å), and is 6.7 Å thick, with its lowest 50% of atoms held. In rev-vdW-DF2's tests of this slab with Cl, CO and an adatom, a finer k-mesh than the energies' moved an energy of adsorption by up to 0.04 eV (2.1%), a wider cell (where the site was the same) by 0.010 eV (0.5%), and more held layers by 0.02 eV (0.8%), where the percentages are of those energies' mean size.", "method": "Plane-wave PAW DFT in our DFT code. rev-vdW-DF2 made the structures and vibrations, from starts that learned potentials proposed, and r²SCAN+rVV10, optB88-vdW and RPBE are single points on those structures. optB88-vdW is close kin to rev-vdW-DF2, so their agreement shows little, and RPBE has no dispersion, so it binds large fragments too weakly. A star marks what is adsorbed. Each fragment is alone in its cell on a clean face, where a film that grows is crowded and rough. Energies are electronic, with no zero-point energy unless they say so. The slab is W64, with its lowest 32 atoms held, in a cell of 1.14 nm² by 25 Å, with a dipole correction. Its k-mesh is 3×3 for structures and 3×3 for energies, which are extrapolated from a Gaussian smearing of 0.2 eV. Each energy had a search for lower electronic states. rev-vdW-DF2's also tested for a magnet, and the other methods have spin only where it found one. Wavenumbers are with the slab held still, so by the reduced mass the stretch of a bond to one of its atoms is too low, by up to about half where that atom is much the lighter. Reactants and products are each at their lowest found, and apart, from runs that aren't among those timed here. Atoms count as bonded within 1.22 times the sum of their covalent radii plus 0.1 Å, and hollows of different stacking aren't told apart.", "search": "The learned potential PET-MAD began 18 scans and 40 guesses with the bonds half made, and refined the lowest, which it also tried at 24 other places. Another learned potential climbed from 32 copies of the lowest tops. A second search began from a low pose of SiBr2CH3* that DFT had relaxed, and DFT also tried pulling that apart. DFT tried 2 of the lowest paths, and a lower one may exist. Moves between sites and conformers are taken to be faster than the step. One calculator jumped between all these structures, which is the likely cause of any warning on its trajectory's energy.", "known_errors": ["Against 15 barriers of small molecules on Ru, Rh, Ir and NiAl, derived from measurements (three are those of functionals that match molecular beams, one of them RPBE), the mean absolute error was 0.41 eV (46% of the mean size) in rev-vdW-DF2, 0.50 (55%) in r²SCAN+rVV10, 0.35 (39%) in optB88-vdW and 0.16 (18%) in RPBE. On average rev-vdW-DF2 put the 7 from the gas 0.56 eV (77%) too low, the 5 splittings on the surface 0.29 eV (31%) too low and the 3 recombinations 0.28 eV (22%) too high. In rev-vdW-DF2, 29 differences between them of over 0.2 eV (0.87 on average) were 58% off, and 86% had the right sign. So rev-vdW-DF2 missed our pass mark (0.2 eV and 25%, with differences under 50% off and 85% right in sign). RPBE met it. Trends between faces are barely tested. No measured case had a halogen, a precursor or a large ligand, or was on Mo or a silicide.", "A random 162 steps were searched again on PET-MAD alone, about three times as hard and from another seed. In rev-vdW-DF2 its top was over 0.1 eV lower (about 14% of a typical barrier) in 24, and that much higher in 11. Only 10 of the lower ones were converged saddles that lead to the products, and those were at most 0.5 eV lower.", "As a test of the program alone, VASP made r²SCAN+rVV10 single points on the same structures for 1099 steps of smaller fragments without spin. Its barriers differed from our DFT code's by a mean 0.004 eV (0.6% of their mean size), and by at most 0.03."], "outcome": "On the lowest proposed path DFT couldn't converge this step's saddle, so the barrier is only an estimate, which may be too high or too low. The top is no stationary point: DFT relaxed it with its reacting coordinates held where PET-MAD's path was highest, and with springs on any other bond within the adsorbate that was about to part. ", "in_rev-vdW-DF2": {"apart": {"SiBr2CH3*": "Si to 3 W; Br to 1 W (×2)", "CH3*": "C to 3 W"}, "at_the_top": {"bonds_to_the_slab_Å": {"Br6–W(s)": [2.72, 2.89], "Br7–W(s)": [2.73, 2.85, 3.0]}, "own_bonds_Å": {"C1–H2": 1.1, "C1–H3": 1.11, "C1–H4": 1.1, "C1–Si5": 2.0, "Si5–Br6": 2.53, "Si5–Br7": 2.61}, "bader_charge_e": -0.61, "bader_charges_e": {"C1": -0.68, "H2": 0.02, "H3": -0.01, "H4": 0.02, "Si5": 1.08, "Br6": -0.53, "Br7": -0.52}, "work_function_eV": {"clean": 5.02, "with_it": 4.45}, "d_band_centre_of_the_bonded_atoms_when_clean_eV": 0.0, "largest_move_of_a_slab_atom_Å": 0.06, "wavenumbers_cm-1": "34 45 63 67 90 96 112 120 133 173 210 242 480 678 699 1148 1338 1369 2806 2965 3015"}}, "notes": ["SiBr2* has no energy, as it relaxed to 2 Br* + Si*.", "Past the top further bonds part, to give CH3* + 2 Br* + Si*, so the path doesn't end at the equation's products, and any backward rate follows only from detailed balance."], "run_times": ["a search for a fragment's poses with the learned potential PET-MAD (71 atoms): 444 s on 16 vCPUs (Intel Xeon).", "a search for a step's saddles with the learned potential PET-MAD, 2 runs (71 atoms): 740 to 1,663 s each on 16 vCPUs (AMD EPYC).", "rev-vdW-DF2 search for a saddle and its ends in our DFT code, with the learned potential PET-MAD choosing the steps, 4 runs (71 atoms): 1,270 to 9,873 s each on 16 vCPUs (AMD EPYC, Intel Xeon).", "rev-vdW-DF2 relaxation of a slab in our DFT code (64 atoms): 78 s on 16 vCPUs (Intel Xeon).", "rev-vdW-DF2 single point on a slab in our DFT code, with a search for lower electronic states, 3 runs (64 to 71 atoms): 122 to 1,017 s each on 16 vCPUs (AMD EPYC, Intel Xeon).", "r²SCAN+rVV10 single point on a slab in our DFT code, with a search for lower electronic states, 2 runs (64 to 71 atoms): 151 to 195 s each on 16 vCPUs (AMD EPYC).", "optB88-vdW single point on a slab in our DFT code, with a search for lower electronic states, 2 runs (64 to 71 atoms): 45 to 135 s each on 16 vCPUs (AMD EPYC, Intel Xeon).", "RPBE single point on a slab in our DFT code, with a search for lower electronic states, 2 runs (64 to 71 atoms): 29 to 54 s each on 16 vCPUs (AMD EPYC).", "searches for saddles and their ends with a learned potential, and not DFT (71 atoms): 30 s on one shared H100.", "rev-vdW-DF2 force constants of an adsorbate by finite differences in our DFT code, 2 runs (71 atoms): 429 to 935 s each on 16 vCPUs (AMD EPYC, Intel Xeon)."]}